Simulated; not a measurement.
{"formula": "CrO2F2", "space_group": "P2_1/c", "property": "lattice thermal conductivity", "of": {"temperature_K": 600}, "method": {"name": "the phonons' Boltzmann equation with three-phonon, four-phonon and isotope scattering, and wave-like tunnelling between branches, on forces from r²SCAN+rVV10", "program": "The DFT code, phono3py 4.13 and FourPhonon 1.3, with our own scripts for the force constants", "known_error": "In our tests near 300 K, some in PBEsol, crystals that were too anharmonic for this method or had imaginary modes came out at 0.3 to 4 times the measured value."}, "notes": ["An element's sites are numbered in the order in which the structure lists them.", "Wavevectors q are in the reciprocal axes of the conventional cell.", "The remaining notes are on the crystal's structure and ground state.", "In a chromate or an alkali metal's vanadate, the gap in r²SCAN+rVV10 can be too wide, as four were by 15 to 23% in our tests."], "caution": "Some of these results are doubtful; see the notes after them.", "values": {"conductivity_W_per_m_K": null}, "structure": {"cell": {"a": 5.717, "b": 4.853, "c": 8.823, "beta": 93.06}, "sites": [["Cr", "4e", 0.1924, 0.0574, 0.3749], ["O", "4e", 0.305, 0.1755, 0.9409], ["O", "4e", 0.3969, 0.6126, 0.8134], ["F", "4e", 0.0457, 0.1759, 0.2056], ["F", "4e", 0.1527, 0.6398, 0.0474]], "relaxed_in": "r²SCAN+rVV10", "starting_structure": "a measured one from the Crystallography Open Database"}, "ground_state": {"method": "r²SCAN+rVV10", "program": "dft", "energy_above_hull_meV_per_atom": 115, "magnetic_order": "none"}, "notes_on_the_results": {"notes": ["The conductivity isn't settled, since the calculation gives its phonons a mean width of 15.4% of their frequencies, counting none as over 100%, which is too wide for the method, whose limit is 8%. That width may be the method's error, since the crystal has stiff bonds, with phonons up to 1108 cm⁻¹, and where such bonds swing, as in a molecular ion, this method can overstate four-phonon scattering. Without four-phonon scattering, whose calculated rates are unsure once they are so high, the mean width would be 6.7%. The fitted force constants give no imaginary phonon.", "Much of the heat would pass by tunnelling between modes, which this method overestimates in a crystal of weakly bound layers, chains or molecules. The solution itself came to 0.76 W/(m K), as a mean over directions. That and the figures below may be far off, and count as no values. In our tests, crystals that were too anharmonic mostly came out at 0.4 to 0.9 times their measured conductivities, but CuI at 4 times. The force constants were fitted to the forces in 70 randomly displaced supercells, with Born charges found by perturbation theory with r²SCAN.", "By direction, the solution came to 0.65 W/(m K) along a, 0.75 along b and 0.90 along c. The lowest isn't settled, since much of it is tunnelling between modes, which this method overestimates across weakly bound layers or chains.", "The heat capacity is 3.05 MJ/(m³ K). In displacements as large as classical thermal motion's, the cubic forces are 20% of the harmonic ones. The strongest bonds set that figure, which says little of a loosely held atom. Over all the modes, most of which carry little heat, the phonons' widths are on average 15.4% of their frequencies, and would be 6.7% without four-phonon scattering. Four-phonon collisions make 32% of the scattering of those that carry the heat.", "Half of the heat is carried by phonons below 47 cm⁻¹, and nine tenths below 321, in a spectrum that reaches 1108 and whose widest gap runs from 718 to 1062. Half is carried by free paths of over 2.0 nm, in modes that hold 1.0% of the heat capacity. Half is carried by phonons that are faster than 1.9 km/s, and half by those that live longer than 0.96 ps. These medians follow whichever modes still carry the heat, so more scattering can raise them.", "By frequency, in steps of 100 cm⁻¹ from zero, the shares of the heat are 81, 4, 3, 3, 1, 1 and 5%, with 1% above 700. By branch, counted from the lowest at each wavevector, the first 6 carry 20, 22, 25, 5, 6 and 1%, and the other 54 together 21%.", "These are the 8 modes with the largest shares of the heat on this mesh of 315 wavevectors, each with its number of equivalent wavevectors, its frequency, speed and lifetime, and their joint share: branch 3 at q = (0, 0, 1/5), ×2, 34 cm⁻¹, 4.3 km/s, 4.4 ps, 5.7%; branch 3 at q = (0, 1/9, 1/5), ×4, 39 cm⁻¹, 3.6 km/s, 1.8 ps, 2.9%; branch 3 at q = (0, 1/9, 0), ×2, 24 cm⁻¹, 3.0 km/s, 3.7 ps, 2.3%; branch 2 at q = (0, 1/9, 1/5), ×4, 26 cm⁻¹, 2.3 km/s, 2.8 ps, 1.8%; branch 1 at q = (1/7, 0, 0), ×2, 18 cm⁻¹, 2.1 km/s, 4.7 ps, 1.6%; branch 3 at q = (1/7, 1/9, 0), ×4, 36 cm⁻¹, 2.9 km/s, 1.3 ps, 1.4%; branch 2 at q = (1/7, 1/9, −1/5), ×4, 32 cm⁻¹, 2.3 km/s, 2.4 ps, 1.4%; branch 1 at q = (0, 1/9, 0), ×2, 15 cm⁻¹, 2.0 km/s, 4.8 ps, 1.3%. The modes nearest Γ also stand for the longer waves that the mesh misses, so their shares, and those of the lowest frequencies, depend on the mesh. The four-phonon rates are sampled at random, so the lifetime and share of a mode that is scattered mostly that way can be far off.", "It would be 29% higher without four-phonon scattering, the same with one isotope of each element, and the same by relaxation times. Tunnelling between modes gives 64% of it, or 0.49 W/(m K), which is left out of the shares of the heat above. Our own correction for the longest sound waves, which phono3py's mesh samples poorly, gives 5% of the conductivity. In grains of 100 nm, whose walls scatter every phonon, it is 0.75 W/(m K), or 99% as much. Of the heat in those grains, tunnelling aside, half is carried below 47 cm⁻¹ and nine tenths below 329, and the lowest three branches carry 65%. Tunnelling isn't calculated again for the mean values without four-phonon scattering, with one isotope of each element and in grains, but is held at 0.49 W/(m K).", "By the fitted force constants, the lowest optical mode at Γ is 52 cm⁻¹, moving the atoms mostly along b, with 49% of its kinetic energy on O (31% on O2 and 18% on O1), 29% on Cr and 22% on F (19% on F1); and the lowest mode of the waves that double the cell, at q = (0, 0, 1/2), is 38 cm⁻¹, moving the atoms mostly along b, with 40% of its kinetic energy on Cr, 33% on O (17% on O2 and 16% on O1) and 27% on F (16% on F1 and 11% on F2). Under 40 cm⁻¹ the fit can be off by tens of cm⁻¹, and can hide a weak instability.", "At 600 K its phonons are strongly damped. Heat then also shifts their frequencies, which is left out, and can change the value by a third or more. The widths and the four-phonon share may be too high, and the conductivity too low, since the crystal has stiff bonds, with phonons up to 1108 cm⁻¹, and where such bonds swing, as in a molecular ion, this method can overstate four-phonon scattering.", "A separate calculation of its harmonic spectrum, by frozen waves, found no imaginary mode at its own wavevectors.", "The remaining notes are on the crystal's structure and ground state.", "Started from a learned potential's guess instead, DFT relaxes the crystal into another form, with space group P2_1/c and 13.88 Å³ per atom, which is 10 meV per atom lower, and which the energy above the hull doesn't count."]}, "run_times": {"this_property": ["Drawing of randomly displaced supercells: 2 s on 4 vCPUs (Intel Xeon).", "r²SCAN+rVV10 single point, 74 runs: from 9 s (60 atoms, 2×2×2 k-mesh) to 27 s (100 atoms, 2×2×2 k-mesh) on 16 vCPUs (AMD EPYC), summing to 19 min.", "r²SCAN DFPT permittivity and Born charges with their ground state (20 atoms, 64 k-points, further k-points of its own for the field's response): 16 s on 16 vCPUs (AMD EPYC).", "phono3py and FourPhonon, phonon Boltzmann transport with three-phonon scattering and randomly sampled four-phonon processes, after a fit of force constants to given forces (20 atoms, 315 three-phonon q-points): 5.3 min on 16 vCPUs (AMD EPYC).", "Together these used 6.5 vCPU-hours."]}}